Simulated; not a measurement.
{"formula": "Sr5Al3F19", "space_group": "I4/m", "property": "electric field gradients and quadrupole couplings", "method": {"name": "r²SCAN", "program": "dft", "known_error": "In our tests on 74 crystals, 83 quadrupole couplings of various elements lay typically 10% from the measured ones, and within 25% four times in five, though small ones can be far off."}, "notes": ["The gradients are for atoms at rest. Vzz is the tensor's principal value of largest size. A coupling is the size of eQVzz/h, for the isotope's tabulated quadrupole moment Q (Stone, IAEA, INDC(NDS)-0833, 2021). A site's number counts its element's sites in the structure's order.", "The remaining notes are on the crystal's structure and ground state.", "The gap of a halide in r²SCAN is typically 25 to 35% too narrow, by our tests."], "values": {"sites": {"Sr1": {"Vzz_1e21_V_per_m2": -5.64, "asymmetry": 0.0, "isotope": "87Sr", "quadrupole_coupling_size_MHz": 41.6, "highest_NQR_line_MHz": 6.93}, "Sr2": {"Vzz_1e21_V_per_m2": 5.37, "asymmetry": 0.4, "isotope": "87Sr", "quadrupole_coupling_size_MHz": 39.6, "highest_NQR_line_MHz": 6.52}, "Sr3": {"Vzz_1e21_V_per_m2": -5.31, "asymmetry": 0.68, "isotope": "87Sr", "quadrupole_coupling_size_MHz": 39.1, "highest_NQR_line_MHz": 6.27}, "Al1": {"Vzz_1e21_V_per_m2": 1.61, "asymmetry": 0.0, "Vzz_axis": "along c (towards a neighbouring F)", "isotope": "27Al", "quadrupole_coupling_size_MHz": 5.72, "highest_NQR_line_MHz": 1.71}, "Al2": {"Vzz_1e21_V_per_m2": 0.31, "asymmetry": 0.29, "Vzz_axis": "along c", "isotope": "27Al", "quadrupole_coupling_size_MHz": 1.08, "highest_NQR_line_MHz": 0.32}, "F1": {"Vzz_1e21_V_per_m2": 9.53, "asymmetry": 0.0}, "F2": {"Vzz_1e21_V_per_m2": 10.7, "asymmetry": 0.0}, "F3": {"Vzz_1e21_V_per_m2": -1.57, "asymmetry": 0.3}, "F4": {"Vzz_1e21_V_per_m2": 3.81, "asymmetry": 0.17}, "F5": {"Vzz_1e21_V_per_m2": 6.28, "asymmetry": 0.63}, "F6": {"Vzz_1e21_V_per_m2": 5.15, "asymmetry": 0.56}, "F7": {"Vzz_1e21_V_per_m2": 6.33, "asymmetry": 0.2}, "F8": {"Vzz_1e21_V_per_m2": 6.03, "asymmetry": 0.15}}}, "structure": {"cell": {"a": 14.052, "c": 7.151}, "sites": [["Sr", "4d", 0, 0.5, 0.25], ["Sr", "8h", 0.0544, 0.2178, 0], ["Sr", "8h", 0.2535, 0.4239, 0], ["Al", "4e", 0, 0, 0.2523], ["Al", "8h", 0.1788, 0.6593, 0], ["F", "2a", 0, 0, 0], ["F", "2b", 0, 0, 0.5], ["F", "8h", 0.0728, 0.3831, 0], ["F", "8h", 0.1151, 0.5476, 0], ["F", "8h", 0.2327, 0.2457, 0], ["F", "16i", 0.047, 0.8818, 0.2406], ["F", "16i", 0.0949, 0.7009, 0.1748], ["F", "16i", 0.1051, 0.2441, 0.3276]], "relaxed_in": "r²SCAN", "starting_structure": "a calculated one from the Materials Project"}, "ground_state": {"method": "r²SCAN", "program": "dft", "energy_above_hull_meV_per_atom": 12, "magnetic_order": "none"}, "notes_on_the_results": {"notes": ["By Löwdin's projections, Al1's p orbital along the axis of Vzz holds 0.36 electrons, and the two across it 0.38 each on average; Al2's p orbital along the axis of Vzz holds 0.36 electrons, and the two across it 0.38 each on average. These counts move charge from anions to cations, so they compare only between sites with like neighbours, and to about 0.03 electron. In our tests an imbalance of under 0.2 electron followed the gradient poorly."]}, "run_times": {"this_property": ["r²SCAN single point with electric field gradients (54 atoms, 81 k-points): 33 s on 16 vCPUs (Intel Xeon).", "r²SCAN single point (54 atoms, 81 k-points): 31 s on 16 vCPUs (Intel Xeon).", "Together these used 17 vCPU-minutes."]}}